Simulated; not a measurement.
{"formula": "MnPd4Au2", "space_group": "P1", "property": "magnetic ground state among collinear orders", "method": {"name": "r²SCAN", "program": "dft", "known_error": "On metals of V to Ni other than oxides and halides in our tests, it told rightly whether a magnet has a net moment or is an antiferromagnet in 82 of 96, made strong magnets' net moments 14% too large on average, and gave moments to 13 of 22 that have no magnetic order. Its competing phases and elements may have used any of our builds. Put on one zero, their energies agreed within 0.13 meV per atom in nine of ten, but about one magnetic run in fifty ended in another state."}, "notes": ["The moments are spins alone, and a site's is that within a sphere whose radius is about 0.4 of its atom's shortest bond.", "A label such as Mn1 counts that element's sites, in the structure's order.", "The values with spin–orbit coupling rest on a further run, with no atom moved and the spins started along c. All the others leave it out.", "Plain r²SCAN's moments in the antiferromagnetic metals that we tested were about right where the measured ones are large, but 1 to 2 μB too high where those are about 2 μB or less. Plain r²SCAN also gives moments, small or large, to many metals that have no magnetic order."], "caution": "Some of these results are doubtful; see the notes after them.", "structure": {"cell": {"a": 5.598, "b": 6.339, "c": 6.889, "alpha": 111.95, "beta": 91.55, "gamma": 103.15}, "sites": [["Mn", "1a", 0, 0, 0], ["Mn", "1a", 0.2993, 0.14, 0.6928], ["Pd", "1a", 0.0795, 0.2775, 0.4189], ["Pd", "1a", 0.22, 0.8527, 0.279], ["Pd", "1a", 0.3539, 0.4089, 0.1236], ["Pd", "1a", 0.5816, 0.2807, 0.4214], ["Pd", "1a", 0.6493, 0.5637, 0.8501], ["Pd", "1a", 0.7985, 0.1358, 0.7111], ["Pd", "1a", 0.8622, 0.4214, 0.1371], ["Pd", "1a", 0.947, 0.7192, 0.5748], ["Au", "1a", 0.1433, 0.5607, 0.851], ["Au", "1a", 0.4386, 0.7027, 0.5602], ["Au", "1a", 0.5003, 0.9978, 0.9907], ["Au", "1a", 0.7241, 0.8505, 0.28]], "relaxed_in": "r²SCAN", "starting_structure": "a calculated one from the Alexandria database"}, "values": {"magnetic_order": "antiferromagnetic", "kind_of_order_is_decided_in_this_method": true, "net_moment_μB_per_formula_unit": 0.0, "site_moments_μB": {"Mn1": [4.24, -4.24], "Mn2": [4.24, -4.24], "Pd5": [0.08, -0.08], "Pd6": [0.05, -0.05]}, "with_spin_orbit": {"sizes_of_spin_moments_μB": {"Mn": 4.23}}, "without_it_on_the_same_k_points": {"sizes_of_spin_moments_μB": {"Mn": 4.24}}, "list_of_orders": [{"order": "the ground state's order (spins opposed in all of the Mn1–Mn2 pairs at 3.04 Å, all at 4.68 Å, none at 4.81 Å and none at 5.53 Å)", "energy_meV_per_magnetic_atom": -27}, {"order": "spins opposed in all of the Mn1–Mn2 pairs at 3.04 Å, none at 4.68 Å, none at 4.81 Å and none at 5.53 Å", "energy_meV_per_magnetic_atom": -23}, {"order": "spins opposed in all of the Mn1–Mn2 pairs at 3.04 Å, all at 4.68 Å, none at 4.81 Å and all at 5.53 Å", "energy_meV_per_magnetic_atom": -22}, {"order": "spins opposed in all of the Mn1–Mn2 pairs at 3.04 Å, all at 4.68 Å, all at 4.81 Å and all at 5.53 Å", "energy_meV_per_magnetic_atom": -17.7}, {"order": "parallel spins", "energy_meV_per_magnetic_atom": 0}]}, "ground_state": {"method": "r²SCAN", "program": "dft", "energy_above_hull_meV_per_atom": 26}, "notes_on_the_results": {"notes": ["By their coarse meshes of k-points, the list's energies can be several meV off.", "Spins are opposed in all of the Mn1–Mn2 pairs at 3.00 Å. The spins form alternating (1 0 −2) layers, 2.9 Å apart.", "This is the lowest state found from 16 collinear starts. The list's distances and energies, per Mn, are from rougher runs with fewer k-points, on the structure relaxed from parallel spins. With the two compared states relaxed and with the full k-points, this state lies 27 meV per Mn below parallel spins. The list leaves out further states, from −16.6 up."]}}